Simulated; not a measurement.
{"series": "Capture at the (+1/0) level of Ru on a group-IV site, in several hosts", "what_changes": "the host", "about": "These values are gathered from the members' own records, and the series may have further members that aren't given here. A pair of members is compared in the methods that have both. The methods disagree on it if two put it in opposite orders, each by more than any stated margin, and it's otherwise too close to tell if one is within that margin. Signs are counted likewise. A percentage is null where the mean size is within the margin. Agreement between methods doesn't show that they're right.", "quantities": [{"quantity": "the level above the valence band, in eV", "methods_and_checks": ["DFT, in supercells of 120 to 224 sites, with the screened hybrid HSE06, r²SCAN with 1/ε∞ of exact exchange (DD-r²SCAN), the middle-range hybrid HISS and plain r²SCAN. Each has its own band edges and its own curves, along the line between the two charges' minima. A small v is a vacancy. HSE06's levels passed their lab check, missing 55 measured ones, mostly in Si, Ge and GaN, by 0.13 eV on average (10% of the gap), while HISS's and r²SCAN's failed it. HSE06's differences within a host missed by 0.14 eV, nearly their own mean size, its only three in oxides were about 0.4 eV too shallow, and no gate oxide or silicon nitride was checked."], "members": [{"member": "Ru_Si in 3C-SiC", "HSE06": 0.8, "DD-r²SCAN": 0.97, "HISS": 0.98, "r²SCAN": 0.55}, {"member": "Ru_Si in 4H-SiC", "note": "It lies on the hexagonal site of Si.", "HSE06": 0.71, "DD-r²SCAN": 0.88, "HISS": 0.89, "r²SCAN": 0.46}, {"member": "Ru_C in diamond", "note": "It's outside the gap in r²SCAN.", "HSE06": 0.09, "HISS": 0.42, "r²SCAN": -0.31}]}, {"quantity": "the mean of the two charges' relaxation energies, in eV", "methods_and_checks": ["DFT, in supercells of 120 to 224 sites, with the screened hybrid HSE06, r²SCAN with 1/ε∞ of exact exchange (DD-r²SCAN), the middle-range hybrid HISS and plain r²SCAN. Each has its own band edges and its own curves, along the line between the two charges' minima. A small v is a vacancy. These missed their lab check: 20 in HSE06, mostly in GaN, were too large by 0.17 eV on average (53% of their mean), as an offset and not a factor, though changes within a host were good to 28%."], "members": [{"member": "Ru_Si in 3C-SiC", "HISS": 0.25, "r²SCAN": 0.21}, {"member": "Ru_Si in 4H-SiC", "note": "It lies on the hexagonal site of Si.", "HISS": 0.26, "r²SCAN": 0.22}, {"member": "Ru_C in diamond", "HSE06": 0.06, "DD-r²SCAN": 0.06, "HISS": 0.05, "r²SCAN": 0.06}]}, {"quantity": "the classical barrier to capturing a hole, in eV, where the level is in the gap and the curves give one under 2.5", "methods_and_checks": ["DFT, in supercells of 120 to 224 sites, with the screened hybrid HSE06, r²SCAN with 1/ε∞ of exact exchange (DD-r²SCAN), the middle-range hybrid HISS and plain r²SCAN. Each has its own band edges and its own curves, along the line between the two charges' minima. A small v is a vacancy. These missed their lab check: half of 16 in HSE06 were 0.12 to 2.3 eV where the measured activation energy is under 0.09, so a high one doesn't show that the real capture is slow."], "members": [{"member": "Ru_Si in 3C-SiC", "note": "HISS's rests on an extended curve."}, {"member": "Ru_Si in 4H-SiC", "note": "It lies on the hexagonal site of Si.", "r²SCAN": 0.07}, {"member": "Ru_C in diamond", "note": "HISS's rests on an extended curve.", "HSE06": 0.01}]}]}